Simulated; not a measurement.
{"material": "amorphous TiO₂ on Ge₇Sn", "family": "amorphous insulators on silicon, germanium and other cubic channels", "design": {"channel": "Ge7Sn", "host": "Ti", "guest": null, "share": 0.3, "nitrogen": 0}, "what": "one periodic stack of amorphous TiO₂ and Ge₇Sn(001), with two interfaces", "formula": "Sn12Ti44Ge76O104", "method": "A stack is periodic, with two abrupt interfaces on Ge₇Sn(001), and has no native oxide, interlayer, hydrogen or fixed charge. The insulator has just enough extra anions to take the electrons of the faces' cut bonds. The channel is an unstrained, ordered cell of eight atoms, and not a random alloy. The insulator was melted and quenched between the faces by the learned potential PET-MAD, with every mass set to 25 u, under restraints that keep the channel whole, its back bonds free of anions, the anions apart and the film unpolarised. Then r²SCAN relaxed it for up to about eight steps at one k-point, with the channel's inner planes held, and lined up the two sides by the potentials at their atoms. The insulator's edges are medians over 6 cells of the glass alone, which PET-MAD quenched and r²SCAN relaxed. They are from PBE0 with 1/ε∞ of exact exchange, in one snapshot of PET-MAD's zero-point and 300 K vibrations. The channel's edges are HSE06's at r²SCAN's lattice, with the valence edge raised as spin–orbit coupling raises r²SCAN's. The code is our DFT code, but for the channel's lattice and spin–orbit shift and the glass's ε∞, which are VASP's.", "check_against_measurements": {"summary": "This method failed its check, against internal photoemission from one group on 12 channels and photoemission from seven groups on silicon. Between channels, a change in the insulator's conduction edge over the channel's valence edge was 0.68 eV off (root mean square), where 0.5 was allowed and predicting no change gives 0.70. A change of insulator was 0.69 eV off for electrons, against 0.64, and 0.87 for holes, against 0.92. Without silica, both were about twice as far off as predicting no change. Against internal photoemission, the conduction edges of insulators other than silica lay 0.5 eV too low on silicon, on average, and 0.5 eV too high on germanium. Barriers for holes were 0.7 eV too high on average, and Al₂O₃'s and HfO₂'s on silicon 0.9 to 2.3 eV too high. Nine of the alloy channels weren't compared, SiGe among them. The channel's gap, which the barrier for electrons subtracts, is unchecked, as are the density, the permittivity and the bonds.", "properties": {}}, "caveats": ["The potential feels no long-range field, and it sets where the ions near the interface end up, and so the interface's dipole. Melting eight pairs again in r²SCAN moved their mean barriers by up to 0.7 eV, and the standard errors leave that out.", "A stack has a gap if r²SCAN gives it over 0.3 eV at its one k-point. The others are averaged in, and the mean is unsound if they are the majority.", "By our own rule, a cell is partly crystallised if its cations' strongest Bragg peak is over half a perfect crystal's. Glassy ones have 0.15 to 0.4 of it, and some lie between.", "The hybrid's gaps of these glasses can miss those of real films by about 2 eV either way. Silica's is 9.9 eV against a measured 8.9 (Afanas'ev and Stesmans, 2000)."], "caution": "Some of these results are doubtful; see the notes after them.", "this_stack": {"electron_barrier_ev": 0.947, "hole_barrier_ev": 3.694, "r2scan_gap_at_one_k_point_ev": 0.095}, "mean_of_all_stacks": {"electron_barrier_ev": 1.301, "hole_barrier_ev": 3.34, "percent_with_a_gap": 90.0}, "partly_crystallised": false, "strongest_bragg_peak_of_the_cations": 0.244, "mean_atom_of_the_channel_faces": {"bonds_to_insulator_anions": 2.125, "bonds_to_insulator_cations": 0.062, "bonds_along_the_face": 0.0, "share_with_under_four_bonds": 0.062}, "largest_force_left_ev_angstrom": 0.223, "quench_ps": 13.8, "structure_from_learned_potential": {"lattice_angstrom": [[11.592, 0.0, 0.0], [0.0, 11.592, 0.0], [0.0, 0.0, 31.859]], "sites_fractional": [["Ge", 0.9415, 0.9539, 0.4744], ["Ge", 0.3035, 0.2644, 0.471], ["Ge", 0.9915, 0.4772, 0.4531], ["Ge", 0.2616, 0.7844, 0.4626], ["Ge", 0.4829, 0.9661, 0.4558], ["Ge", 0.7957, 0.2727, 0.4571], ["Ge", 0.5241, 0.4704, 0.4612], ["Ge", 0.7139, 0.7334, 0.4563], ["Ge", 0.1418, 0.3645, 0.4167], ["Sn", 0.3776, 0.124, 0.4118], ["Ge", 0.1188, 0.8885, 0.4143], ["Sn", 0.3741, 0.6138, 0.4204], ["Ge", 0.6435, 0.3655, 0.4096], ["Sn", 0.8963, 0.1095, 0.4121], ["Ge", 0.6167, 0.8671, 0.408], ["Sn", 0.8748, 0.63, 0.4107], ["Ge", 0.0142, 0.2534, 0.3658], ["Ge", 0.2441, 0.9974, 0.3646], ["Ge", 0.0088, 0.759, 0.3654], ["Ge", 0.2474, 0.4958, 0.3673], ["Ge", 0.5083, 0.2534, 0.3651], ["Ge", 0.7458, 0.9948, 0.3657], ["Ge", 0.494, 0.7424, 0.3653], ["Ge", 0.7483, 0.4992, 0.3633], ["Ge", 0.125, 0.125, 0.3199], ["Ge", 0.375, 0.375, 0.3199], ["Ge", 0.125, 0.625, 0.3199], ["Ge", 0.375, 0.875, 0.3199], ["Ge", 0.625, 0.125, 0.3199], ["Ge", 0.875, 0.375, 0.3199], ["Ge", 0.625, 0.625, 0.3199], ["Ge", 0.875, 0.875, 0.3199], ["Ge", 0.0041, 0.9959, 0.2759], ["Ge", 0.2459, 0.2541, 0.2759], ["Ge", 0.0041, 0.4959, 0.2759], ["Ge", 0.2459, 0.7541, 0.2759], ["Ge", 0.5041, 0.9959, 0.2759], ["Ge", 0.7459, 0.2541, 0.2759], ["Ge", 0.5041, 0.4959, 0.2759], ["Ge", 0.7459, 0.7541, 0.2759], ["Ge", 0.125, 0.375, 0.2289], ["Sn", 0.375, 0.125, 0.2289], ["Ge", 0.125, 0.875, 0.2289], ["Sn", 0.375, 0.625, 0.2289], ["Ge", 0.625, 0.375, 0.2289], ["Sn", 0.875, 0.125, 0.2289], ["Ge", 0.625, 0.875, 0.2289], ["Sn", 0.875, 0.625, 0.2289], ["Ge", 0.0041, 0.2541, 0.1819], ["Ge", 0.2459, 0.9959, 0.1819], ["Ge", 0.0041, 0.7541, 0.1819], ["Ge", 0.2459, 0.4959, 0.1819], ["Ge", 0.5041, 0.2541, 0.1819], ["Ge", 0.7459, 0.9959, 0.1819], ["Ge", 0.5041, 0.7541, 0.1819], ["Ge", 0.7459, 0.4959, 0.1819], ["Ge", 0.125, 0.125, 0.138], ["Ge", 0.375, 0.375, 0.138], ["Ge", 0.125, 0.625, 0.138], ["Ge", 0.375, 0.875, 0.138], ["Ge", 0.625, 0.125, 0.138], ["Ge", 0.875, 0.375, 0.138], ["Ge", 0.625, 0.625, 0.138], ["Ge", 0.875, 0.875, 0.138], ["Ge", 0.0049, 0.9952, 0.0895], ["Ge", 0.2464, 0.2535, 0.0916], ["Ge", 0.006, 0.4968, 0.0936], ["Ge", 0.249, 0.7505, 0.0902], ["Ge", 0.4956, 0.0017, 0.098], ["Ge", 0.7505, 0.2518, 0.093], ["Ge", 0.5049, 0.5001, 0.0936], ["Ge", 0.7437, 0.7583, 0.0941], ["Ge", 0.1254, 0.3759, 0.0456], ["Sn", 0.3735, 0.114, 0.0437], ["Ge", 0.134, 0.8752, 0.041], ["Sn", 0.3839, 0.6219, 0.0415], ["Ge", 0.6395, 0.3913, 0.0491], ["Sn", 0.8702, 0.1254, 0.0408], ["Ge", 0.6161, 0.888, 0.0531], ["Sn", 0.8777, 0.6315, 0.0487], ["Ge", 0.9826, 0.2824, 0.9978], ["Ge", 0.2822, 0.9621, 0.9914], ["Ge", 0.9942, 0.7615, 0.9988], ["Ge", 0.2805, 0.4566, 0.9997], ["Ge", 0.5237, 0.302, 0.9942], ["Ge", 0.6715, 0.0537, 0.0073], ["Ge", 0.5056, 0.7793, 0.0011], ["Ge", 0.7751, 0.4873, 0.9989], ["O", 0.2852, 0.1884, 0.5201], ["Ti", 0.4657, 0.891, 0.6247], ["Ti", 0.1789, 0.1975, 0.8161], ["O", 0.5159, 0.2378, 0.6583], ["Ti", 0.3769, 0.6021, 0.5858], ["O", 0.1211, 0.3898, 0.5814], ["O", 0.761, 0.7765, 0.9007], ["O", 0.2885, 0.5817, 0.7223], ["Ti", 0.2206, 0.1003, 0.7157], ["O", 0.1697, 0.4685, 0.6506], ["O", 0.0938, 0.4083, 0.7395], ["O", 0.3971, 0.7502, 0.749], ["O", 0.1298, 0.1808, 0.7609], ["O", 0.7691, 0.2878, 0.629], ["Ti", 0.7655, 0.2569, 0.7395], ["O", 0.2527, 0.0608, 0.6613], ["O", 0.5363, 0.6413, 0.8907], ["O", 0.9321, 0.469, 0.6125], ["Ti", 0.5908, 0.8797, 0.7888], ["O", 0.8897, 0.3813, 0.4783], ["O", 0.957, 0.8031, 0.4861], ["O", 0.8733, 0.3807, 0.9814], ["Ti", 0.2173, 0.8129, 0.5806], ["O", 0.8807, 0.1549, 0.7248], ["O", 0.653, 0.3735, 0.7156], ["O", 0.7858, 0.9704, 0.4779], ["O", 0.2343, 0.7788, 0.8119], ["O", 0.8877, 0.2673, 0.8796], ["Ti", 0.0365, 0.2926, 0.8946], ["O", 0.6154, 0.6123, 0.4666], ["Ti", 0.387, 0.1299, 0.6505], ["O", 0.3828, 0.3958, 0.6994], ["O", 0.0173, 0.6539, 0.64], ["O", 0.7864, 0.9576, 0.6852], ["O", 0.6137, 0.8651, 0.6196], ["O", 0.4014, 0.1581, 0.8973], ["O", 0.1503, 0.1819, 0.8777], ["Ti", 0.0396, 0.7068, 0.5201], ["Ti", 0.7012, 0.0539, 0.5153], ["Ti", 0.0084, 0.8114, 0.6372], ["O", 0.8877, 0.0481, 0.8472], ["O", 0.7787, 0.5642, 0.761], ["Ti", 0.9338, 0.9887, 0.7092], ["O", 0.4099, 0.5919, 0.6413], ["Ti", 0.2248, 0.4281, 0.6997], ["Ti", 0.0925, 0.4633, 0.7931], ["O", 0.9843, 0.0283, 0.5212], ["Ti", 0.4037, 0.4018, 0.8119], ["O", 0.7526, 0.9978, 0.5659], ["O", 0.117, 0.1487, 0.5883], ["O", 0.0447, 0.8312, 0.5689], ["O", 0.6727, 0.0783, 0.6374], ["O", 0.7843, 0.5386, 0.6635], ["Ti", 0.8655, 0.3829, 0.6527], ["O", 0.7195, 0.5343, 0.95], ["Ti", 0.2752, 0.1164, 0.5698], ["Ti", 0.5011, 0.366, 0.5523], ["O", 0.5909, 0.8987, 0.7315], ["O", 0.059, 0.0866, 0.6971], ["O", 0.2097, 0.9715, 0.5607], ["O", 0.3767, 0.8759, 0.4792], ["O", 0.3048, 0.2349, 0.6117], ["O", 0.652, 0.1841, 0.8683], ["Ti", 0.2927, 0.6442, 0.7776], ["Ti", 0.7449, 0.8554, 0.9489], ["O", 0.2432, 0.5111, 0.9492], ["O", 0.7196, 0.5833, 0.8528], ["Ti", 0.8496, 0.621, 0.6105], ["Ti", 0.5521, 0.6615, 0.8333], ["O", 0.4227, 0.3516, 0.4875], ["O", 0.5303, 0.1454, 0.0069], ["O", 0.4007, 0.8708, 0.9763], ["O", 0.9253, 0.9558, 0.7654], ["Ti", 0.0416, 0.9999, 0.5721], ["O", 0.6843, 0.0003, 0.9546], ["O", 0.3749, 0.4562, 0.5673], ["O", 0.4161, 0.8014, 0.6741], ["O", 0.5555, 0.0154, 0.501], ["O", 0.0769, 0.3353, 0.826], ["O", 0.4922, 0.3421, 0.7724], ["O", 0.1243, 0.6581, 0.8718], ["O", 0.7838, 0.2573, 0.7954], ["Ti", 0.085, 0.5393, 0.6011], ["Ti", 0.2756, 0.0676, 0.8919], ["O", 0.9994, 0.2823, 0.6536], ["O", 0.2382, 0.0417, 0.8275], ["O", 0.0445, 0.4485, 0.9057], ["O", 0.4792, 0.9997, 0.6758], ["Ti", 0.5254, 0.253, 0.8912], ["O", 0.4074, 0.0374, 0.6007], ["O", 0.7361, 0.5924, 0.5751], ["O", 0.549, 0.2131, 0.5641], ["Ti", 0.6203, 0.2469, 0.6143], ["O", 0.3456, 0.9269, 0.8787], ["O", 0.4417, 0.5758, 0.8056], ["O", 0.1248, 0.6336, 0.7752], ["O", 0.3765, 0.1705, 0.7156], ["O", 0.1696, 0.8385, 0.6323], ["Ti", 0.6372, 0.6204, 0.5309], ["O", 0.1853, 0.2703, 0.6879], ["O", 0.4445, 0.9608, 0.7841], ["O", 0.7147, 0.7521, 0.5116], ["O", 0.5908, 0.4574, 0.5149], ["O", 0.1953, 0.7604, 0.5131], ["Ti", 0.6426, 0.0279, 0.6919], ["O", 0.736, 0.2034, 0.5016], ["Ti", 0.8142, 0.6316, 0.8099], ["O", 0.5693, 0.3062, 0.9423], ["O", 0.0573, 0.576, 0.4883], ["O", 0.2298, 0.0246, 0.9448], ["Ti", 0.8552, 0.9299, 0.8134], ["O", 0.6273, 0.7523, 0.965], ["Ti", 0.7658, 0.9422, 0.6175], ["O", 0.6435, 0.1525, 0.7262], ["O", 0.0496, 0.6718, 0.9582], ["O", 0.9405, 0.9779, 0.6172], ["Ti", 0.4221, 0.649, 0.6937], ["O", 0.27, 0.9591, 0.735], ["O", 0.6755, 0.7383, 0.7995], ["Ti", 0.0682, 0.7048, 0.8226], ["O", 0.2532, 0.4872, 0.8018], ["O", 0.9169, 0.7747, 0.8219], ["Ti", 0.1452, 0.2864, 0.6215], ["O", 0.0439, 0.2446, 0.9492], ["O", 0.5814, 0.3967, 0.5991], ["Ti", 0.7959, 0.1834, 0.8464], ["Ti", 0.6993, 0.5246, 0.7123], ["O", 0.3714, 0.3287, 0.9938], ["O", 0.4857, 0.8008, 0.8299], ["O", 0.5676, 0.6058, 0.7095], ["Ti", 0.6802, 0.6372, 0.9101], ["O", 0.8806, 0.8484, 0.977], ["O", 0.4802, 0.3776, 0.8607], ["O", 0.3749, 0.7971, 0.5904], ["O", 0.9668, 0.5631, 0.8172], ["Ti", 0.0189, 0.2498, 0.7122], ["O", 0.9965, 0.8553, 0.6914], ["O", 0.2114, 0.6367, 0.5828], ["Ti", 0.4845, 0.2921, 0.7166], ["O", 0.5002, 0.6501, 0.5529], ["O", 0.8389, 0.7806, 0.6211], ["O", 0.8799, 0.3598, 0.7137], ["O", 0.3089, 0.2716, 0.8144], ["Ti", 0.1196, 0.5743, 0.9217], ["Ti", 0.4131, 0.9001, 0.7253], ["O", 0.9748, 0.6204, 0.5638], ["O", 0.7034, 0.9723, 0.8079], ["Ti", 0.3309, 0.9067, 0.8238]]}, "structure_after_r2scan": {"lattice_angstrom": [[11.592, 0.0, 0.0], [0.0, 11.592, 0.0], [0.0, 0.0, 31.859]], "sites_fractional": [["Ge", 0.8911, 0.9788, 0.481], ["Ge", 0.2925, 0.2677, 0.4677], ["Ge", 0.9793, 0.485, 0.4512], ["Ge", 0.2405, 0.7982, 0.4594], ["Ge", 0.4697, 0.9701, 0.4552], ["Ge", 0.7839, 0.2801, 0.4552], ["Ge", 0.5111, 0.4761, 0.4592], ["Ge", 0.7125, 0.7288, 0.4546], ["Ge", 0.1371, 0.3731, 0.4187], ["Sn", 0.3701, 0.125, 0.4101], ["Ge", 0.105, 0.9071, 0.4104], ["Sn", 0.3623, 0.6228, 0.4213], ["Ge", 0.6339, 0.371, 0.4086], ["Sn", 0.8905, 0.1106, 0.4139], ["Ge", 0.6148, 0.8715, 0.4111], ["Sn", 0.87, 0.6322, 0.4063], ["Ge", 0.0147, 0.2521, 0.3676], ["Ge", 0.2432, 0.9945, 0.3621], ["Ge", 0.0107, 0.7618, 0.3637], ["Ge", 0.2468, 0.4967, 0.3668], ["Ge", 0.5056, 0.2529, 0.364], ["Ge", 0.7441, 0.9947, 0.3659], ["Ge", 0.4945, 0.7451, 0.3663], ["Ge", 0.7438, 0.497, 0.3616], ["Ge", 0.125, 0.125, 0.3199], ["Ge", 0.375, 0.375, 0.3199], ["Ge", 0.125, 0.625, 0.3199], ["Ge", 0.375, 0.875, 0.3199], ["Ge", 0.625, 0.125, 0.3199], ["Ge", 0.875, 0.375, 0.3199], ["Ge", 0.625, 0.625, 0.3199], ["Ge", 0.875, 0.875, 0.3199], ["Ge", 0.0041, 0.9959, 0.2759], ["Ge", 0.2459, 0.2541, 0.2759], ["Ge", 0.0041, 0.4959, 0.2759], ["Ge", 0.2459, 0.7541, 0.2759], ["Ge", 0.5041, 0.9959, 0.2759], ["Ge", 0.7459, 0.2541, 0.2759], ["Ge", 0.5041, 0.4959, 0.2759], ["Ge", 0.7459, 0.7541, 0.2759], ["Ge", 0.125, 0.375, 0.2289], ["Sn", 0.375, 0.125, 0.2289], ["Ge", 0.125, 0.875, 0.2289], ["Sn", 0.375, 0.625, 0.2289], ["Ge", 0.625, 0.375, 0.2289], ["Sn", 0.875, 0.125, 0.2289], ["Ge", 0.625, 0.875, 0.2289], ["Sn", 0.875, 0.625, 0.2289], ["Ge", 0.0041, 0.2541, 0.1819], ["Ge", 0.2459, 0.9959, 0.1819], ["Ge", 0.0041, 0.7541, 0.1819], ["Ge", 0.2459, 0.4959, 0.1819], ["Ge", 0.5041, 0.2541, 0.1819], ["Ge", 0.7459, 0.9959, 0.1819], ["Ge", 0.5041, 0.7541, 0.1819], ["Ge", 0.7459, 0.4959, 0.1819], ["Ge", 0.125, 0.125, 0.138], ["Ge", 0.375, 0.375, 0.138], ["Ge", 0.125, 0.625, 0.138], ["Ge", 0.375, 0.875, 0.138], ["Ge", 0.625, 0.125, 0.138], ["Ge", 0.875, 0.375, 0.138], ["Ge", 0.625, 0.625, 0.138], ["Ge", 0.875, 0.875, 0.138], ["Ge", 0.0079, 0.9958, 0.0908], ["Ge", 0.2386, 0.2619, 0.0921], ["Ge", 0.0014, 0.4992, 0.0946], ["Ge", 0.249, 0.7498, 0.092], ["Ge", 0.4977, 0.0022, 0.0956], ["Ge", 0.7517, 0.2439, 0.0915], ["Ge", 0.5053, 0.4987, 0.0941], ["Ge", 0.7369, 0.7642, 0.0935], ["Ge", 0.1162, 0.3844, 0.0447], ["Sn", 0.3532, 0.1116, 0.0473], ["Ge", 0.1284, 0.8662, 0.0433], ["Sn", 0.3886, 0.6307, 0.0435], ["Ge", 0.6223, 0.3739, 0.0486], ["Sn", 0.8648, 0.1012, 0.0395], ["Ge", 0.6348, 0.9114, 0.0476], ["Sn", 0.8609, 0.6226, 0.0501], ["Ge", 0.9689, 0.2777, 0.0022], ["Ge", 0.2708, 0.9612, 0.9944], ["Ge", 0.984, 0.7524, 0.004], ["Ge", 0.265, 0.4851, 0.0008], ["Ge", 0.489, 0.3058, 0.9938], ["Ge", 0.6716, 0.0772, 0.9917], ["Ge", 0.5038, 0.7947, 0.0042], ["Ge", 0.7576, 0.4757, 0.0013], ["O", 0.2682, 0.1979, 0.5185], ["Ti", 0.4459, 0.899, 0.6247], ["Ti", 0.1625, 0.2021, 0.8166], ["O", 0.4981, 0.2456, 0.6573], ["Ti", 0.3623, 0.6105, 0.5831], ["O", 0.1057, 0.4006, 0.5801], ["O", 0.7627, 0.758, 0.9062], ["O", 0.2713, 0.5867, 0.7216], ["Ti", 0.2049, 0.1093, 0.7155], ["O", 0.1521, 0.4772, 0.6493], ["O", 0.0762, 0.4139, 0.7381], ["O", 0.3786, 0.7539, 0.7478], ["O", 0.1166, 0.1874, 0.7602], ["O", 0.7526, 0.2985, 0.6291], ["Ti", 0.7482, 0.2644, 0.7396], ["O", 0.2332, 0.0734, 0.66], ["O", 0.5177, 0.6463, 0.8925], ["O", 0.9167, 0.4784, 0.6121], ["Ti", 0.5701, 0.879, 0.7889], ["O", 0.8757, 0.3916, 0.476], ["O", 0.9301, 0.8293, 0.4854], ["O", 0.8644, 0.379, 0.9832], ["Ti", 0.1992, 0.8234, 0.5768], ["O", 0.8624, 0.1632, 0.7234], ["O", 0.6358, 0.3801, 0.7148], ["O", 0.7389, 0.9928, 0.486], ["O", 0.2218, 0.7814, 0.812], ["O", 0.8742, 0.2752, 0.8805], ["Ti", 0.0237, 0.2922, 0.899], ["O", 0.605, 0.6162, 0.4659], ["Ti", 0.3682, 0.14, 0.6492], ["O", 0.3648, 0.4038, 0.6964], ["O", 0.0028, 0.6629, 0.6393], ["O", 0.7662, 0.9649, 0.6859], ["O", 0.5939, 0.8745, 0.6201], ["O", 0.3862, 0.1627, 0.8955], ["O", 0.135, 0.1856, 0.8784], ["Ti", 0.013, 0.7273, 0.5177], ["Ti", 0.6559, 0.0892, 0.5204], ["Ti", 0.9906, 0.8186, 0.6361], ["O", 0.869, 0.0564, 0.8455], ["O", 0.7576, 0.5666, 0.7611], ["Ti", 0.9155, 0.997, 0.7084], ["O", 0.3905, 0.5996, 0.639], ["Ti", 0.2061, 0.4373, 0.6986], ["Ti", 0.0731, 0.4676, 0.7927], ["O", 0.9512, 0.0476, 0.5268], ["Ti", 0.3851, 0.4089, 0.8123], ["O", 0.7247, 0.0175, 0.568], ["O", 0.1009, 0.16, 0.5884], ["O", 0.0219, 0.8434, 0.5677], ["O", 0.6536, 0.0888, 0.6388], ["O", 0.7688, 0.5469, 0.6638], ["Ti", 0.8489, 0.3951, 0.6529], ["O", 0.7009, 0.5274, 0.9523], ["Ti", 0.2561, 0.1264, 0.5679], ["Ti", 0.4867, 0.37, 0.5493], ["O", 0.5694, 0.9041, 0.7311], ["O", 0.0411, 0.0964, 0.6965], ["O", 0.1902, 0.9825, 0.5583], ["O", 0.3614, 0.879, 0.4773], ["O", 0.2898, 0.2463, 0.6098], ["O", 0.6381, 0.1919, 0.869], ["Ti", 0.274, 0.6497, 0.7783], ["Ti", 0.7459, 0.848, 0.9526], ["O", 0.2341, 0.5436, 0.9499], ["O", 0.6972, 0.5873, 0.8531], ["Ti", 0.8327, 0.6297, 0.6093], ["Ti", 0.5334, 0.6646, 0.8361], ["O", 0.4157, 0.3499, 0.485], ["O", 0.4627, 0.1583, 0.0016], ["O", 0.3917, 0.8744, 0.9782], ["O", 0.9087, 0.9637, 0.7645], ["Ti", 0.0213, 0.0119, 0.5738], ["O", 0.706, 0.9929, 0.9436], ["O", 0.3629, 0.4649, 0.5631], ["O", 0.3967, 0.8069, 0.6732], ["O", 0.518, 0.0399, 0.5016], ["O", 0.0609, 0.3376, 0.8236], ["O", 0.4703, 0.3533, 0.7708], ["O", 0.1015, 0.6693, 0.8724], ["O", 0.768, 0.2639, 0.7954], ["Ti", 0.068, 0.5507, 0.5985], ["Ti", 0.2609, 0.0708, 0.894], ["O", 0.9833, 0.2935, 0.653], ["O", 0.221, 0.0448, 0.8279], ["O", 0.0459, 0.4465, 0.9064], ["O", 0.4585, 0.0077, 0.6754], ["Ti", 0.5094, 0.2599, 0.8914], ["O", 0.3885, 0.0467, 0.6002], ["O", 0.7184, 0.5937, 0.5753], ["O", 0.551, 0.2119, 0.5618], ["Ti", 0.6067, 0.2525, 0.6142], ["O", 0.329, 0.931, 0.88], ["O", 0.4211, 0.5826, 0.8071], ["O", 0.1073, 0.6388, 0.7751], ["O", 0.3584, 0.1803, 0.7153], ["O", 0.1493, 0.8519, 0.6289], ["Ti", 0.6238, 0.6262, 0.5299], ["O", 0.1694, 0.2788, 0.6863], ["O", 0.4237, 0.962, 0.7837], ["O", 0.712, 0.7485, 0.5105], ["O", 0.575, 0.4642, 0.5143], ["O", 0.1696, 0.776, 0.5106], ["Ti", 0.622, 0.0335, 0.6931], ["O", 0.7103, 0.2261, 0.4998], ["Ti", 0.7898, 0.6361, 0.8108], ["O", 0.5481, 0.3122, 0.9423], ["O", 0.0264, 0.5966, 0.4864], ["O", 0.2209, 0.027, 0.9471], ["Ti", 0.8373, 0.9369, 0.8124], ["O", 0.6139, 0.7512, 0.9644], ["Ti", 0.7458, 0.9557, 0.617], ["O", 0.6253, 0.1592, 0.7264], ["O", 0.0266, 0.6668, 0.96], ["O", 0.919, 0.9894, 0.6182], ["Ti", 0.402, 0.653, 0.6923], ["O", 0.2523, 0.9667, 0.7327], ["O", 0.6522, 0.7381, 0.7988], ["Ti", 0.0435, 0.7053, 0.8228], ["O", 0.234, 0.4918, 0.8016], ["O", 0.892, 0.7795, 0.8209], ["Ti", 0.1305, 0.2981, 0.6209], ["O", 0.028, 0.2421, 0.9519], ["O", 0.56, 0.399, 0.5976], ["Ti", 0.7822, 0.1935, 0.8475], ["Ti", 0.6806, 0.5317, 0.7122], ["O", 0.347, 0.3604, 0.9881], ["O", 0.4701, 0.8072, 0.8314], ["O", 0.5479, 0.6112, 0.708], ["Ti", 0.6609, 0.6377, 0.9154], ["O", 0.88, 0.8486, 0.9818], ["O", 0.4654, 0.3843, 0.8599], ["O", 0.3551, 0.8082, 0.5886], ["O", 0.9466, 0.5666, 0.8169], ["Ti", 0.0024, 0.2572, 0.7108], ["O", 0.9782, 0.8642, 0.6903], ["O", 0.1967, 0.6455, 0.5802], ["Ti", 0.4657, 0.3021, 0.7154], ["O", 0.4862, 0.6624, 0.5514], ["O", 0.823, 0.7887, 0.619], ["O", 0.8626, 0.3669, 0.7133], ["O", 0.2918, 0.2765, 0.8151], ["Ti", 0.1045, 0.583, 0.9224], ["Ti", 0.3944, 0.9035, 0.7247], ["O", 0.9582, 0.6316, 0.5632], ["O", 0.6849, 0.9706, 0.8066], ["Ti", 0.3135, 0.9112, 0.825]]}, "definitions": "The barrier for holes is the channel's valence edge less the insulator's, and that for electrons is the insulator's conduction edge less the channel's. By our own rule, the glass's valence edge passes over one filled level for every 20 anions, which in oxides usually puts it 0.2 to 0.7 eV under the highest, and with nitrogen can put it further. Its conduction edge passes over up to as many empty levels that are spread over fewer than ten atoms.", "notes_on_the_results": {"caveats": ["The channel has next to no gap in this calculation, and any that the real one has would lower the barrier for electrons."]}, "run_times": ["r²SCAN and HSE06 on the channel's crystal in our DFT code (8 atoms): 55 s on 16 vCPUs (Intel Xeon).", "melt, quench and vibrations of the glass with PET-MAD, 6 runs (105 atoms): 1,273 to 3,228 s each on 4 vCPUs (AMD EPYC, Intel Xeon).", "r²SCAN relaxation of the glass in our DFT code, 6 runs (105 atoms): 143 to 1,404 s each on 16 vCPUs (AMD EPYC, Intel Xeon).", "levels of the glass in our DFT code, once with HSE06 and twice with dielectric-dependent PBE0, 6 runs (105 atoms): 282 to 732 s each on 16 vCPUs (AMD EPYC).", "melt and quench of the insulator on the channel with PET-MAD, 10 runs (236 atoms): 845 to 1,771 s each on 16 vCPUs (AMD EPYC, Intel Xeon).", "r²SCAN relaxation of the stack in our DFT code, 10 runs (236 atoms): 274 to 532 s each on 16 vCPUs (AMD EPYC, Intel Xeon)."]}